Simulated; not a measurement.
{"formula": "TiPd6Sb", "space_group": "P4/mmm", "property": "electric field gradients and quadrupole couplings", "method": {"name": "r²SCAN", "program": "our DFT code", "known_error": "In our tests on 74 crystals, 83 quadrupole couplings of various elements lay typically 10% from the measured ones, and within 25% four times in five, though small ones can be far off."}, "notes": ["The gradients are for atoms at rest. Vzz is the tensor's principal value of largest size. A coupling is the size of eQVzz/h, for the isotope's tabulated quadrupole moment Q (Stone, IAEA, INDC(NDS)-0833, 2021). A site's number counts its element's sites in the structure's order.", "Spin–orbit coupling is left out, which can move the gradients at and beside Sb. In our tests it moved some heavy elements' by next to nothing, and Bi's in Bi₂Se₃ by over half."], "caution": "Some of these results are doubtful; see the notes after them.", "values": {"sites": {"Ti": {"Vzz_1e21_V_per_m2": -2.14, "asymmetry": 0.0, "isotope": "49Ti", "quadrupole_coupling_size_MHz": 12.8, "highest_NQR_line_MHz": 2.74}, "Pd1": {"Vzz_1e21_V_per_m2": -9.11, "asymmetry": 0.23, "isotope": "105Pd", "quadrupole_coupling_size_MHz": 145, "highest_NQR_line_MHz": 43.2}, "Pd2": {"Vzz_1e21_V_per_m2": -8.95, "asymmetry": 0.26, "isotope": "105Pd", "quadrupole_coupling_size_MHz": 143, "highest_NQR_line_MHz": 42.3}, "Sb": {"Vzz_1e21_V_per_m2": 2.28, "asymmetry": 0.0, "Vzz_axis": "along c", "isotope": "121Sb", "quadrupole_coupling_size_MHz": 29.9, "highest_NQR_line_MHz": 8.97}}}, "structure": {"cell": {"a": 5.624, "c": 3.919}, "sites": [["Ti", "1a", 0, 0, 0], ["Pd", "2f", 0, 0.5, 0], ["Pd", "4k", 0.2409, 0.2409, 0.5], ["Sb", "1c", 0.5, 0.5, 0]], "relaxed_in": "r²SCAN", "starting_structure": "a calculated one from the Alexandria database"}, "ground_state": {"method": "r²SCAN", "program": "our DFT code", "energy_above_hull_meV_per_atom": 46, "magnetic_order": "none"}, "notes_on_the_results": {"notes": ["By Löwdin's projections, Sb's p orbital along the axis of Vzz holds 1.07 electrons, and the two across it 1.09 each on average. These counts move charge from anions to cations, so they compare only between sites with like neighbours, and to about 0.03 electron. In our tests an imbalance of under 0.2 electron followed the gradient poorly.", "The gradient at Pd1 and Pd2 is what is left of large parts that cancel. In our repeats of gradients over 0.3 × 10²¹ V/m² that passed our other checks, our DFT code's and VASP's sizes differed by over a quarter at 3 of 36 sites of Pd and 12 of 55 of Pt.", "At Ti, Pd1 and Pd2, a coarser mesh of k-points may change the gradient by up to a quarter, or by 0.04 × 10²¹ V/m² where it is small."]}, "run_times": {"this_property": ["Our DFT code, r²SCAN single point with electric field gradients (8 atoms, 3,146 k-points): 18 s on 16 vCPUs (AMD EPYC).", "Our DFT code, r²SCAN single point with electric field gradients (8 atoms, 1,408 k-points): 33 s on 4 vCPUs (AMD EPYC).", "Our DFT code, r²SCAN single point (8 atoms, 700 k-points): 27 s on 4 vCPUs (AMD EPYC).", "Together these used 8.8 vCPU-minutes."]}}